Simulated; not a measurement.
{"formula": "Ag2ZnSiSe4", "space_group": "I-4", "property": "shifts of the vibrations at Γ with pressure", "method": {"name": "harmonic modes at Γ, from force constants by perturbation theory in r²SCAN, in cells with 2% less and more volume, with the shape and atoms relaxed", "program": "The DFT code, with our own scripts for the modes and their slopes", "known_error": "In our tests on 14 insulators without moments, half of 62 measured slopes, all under 10 cm⁻¹ per GPa, were met within 0.4, and nine in ten within 1.1."}, "notes": ["A Grüneisen parameter is −d ln ν/d ln V, and a slope is that times the frequency over the bulk modulus, both at zero pressure and 0 K.", "Under 50 cm⁻¹ neither a Grüneisen parameter nor a slope counts as a value, since a small error in the forces can change them much.", "In our tests, two codes' Grüneisen parameters differed by up to 0.15 for lines above 170 cm⁻¹, and mostly by up to 0.4 for those from 90 to 150, and none under 90 was compared. For a line near 90 cm⁻¹ that pressure softens fast, they were −5.9 and −4.4.", "Polar modes are taken at their transverse frequencies.", "The remaining notes are on the crystal's structure and ground state.", "r²SCAN puts Cu's and Ag's filled d levels too high, so such a compound's gap is typically 0.6 to 1.1 eV too narrow, and can close."], "values": {"highest_mode_slope_cm-1_per_GPa": 7.2, "highest_mode_gruneisen_parameter": 1.06, "least_gruneisen_parameter_of_modes_from_50_cm-1": 0.4, "modes": [{"frequency_cm-1": 22, "symmetry": "E", "allowed_in": "Raman and infrared", "gruneisen_parameter": null, "slope_cm-1_per_GPa": null, "kinetic_energy_and_motion": "Ag 64%, Se 31%"}, {"frequency_cm-1": 51, "symmetry": "B", "allowed_in": "Raman and infrared", "gruneisen_parameter": 0.4, "slope_cm-1_per_GPa": 0.3, "kinetic_energy_and_motion": "Ag 70%, Zn 16%"}, {"frequency_cm-1": 59, "symmetry": "B", "allowed_in": "Raman and infrared", "gruneisen_parameter": 0.8, "slope_cm-1_per_GPa": 0.8, "kinetic_energy_and_motion": "Ag 65%, Se 19%"}, {"frequency_cm-1": 85, "symmetry": "E", "allowed_in": "Raman and infrared", "gruneisen_parameter": 1.0, "slope_cm-1_per_GPa": 1.5, "kinetic_energy_and_motion": "Ag 43%, Se 28%, Zn 24%"}, {"frequency_cm-1": 128, "symmetry": "E", "allowed_in": "Raman and infrared", "gruneisen_parameter": 2.0, "slope_cm-1_per_GPa": 4.4, "kinetic_energy_and_motion": "Se 47%, Ag 32%, Zn 17%"}, {"frequency_cm-1": 140, "symmetry": "B", "allowed_in": "Raman and infrared", "gruneisen_parameter": 1.7, "slope_cm-1_per_GPa": 4.1, "kinetic_energy_and_motion": "Se 50%, Zn 29%, Ag 21%"}, {"frequency_cm-1": 152, "symmetry": "A", "allowed_in": "Raman", "gruneisen_parameter": 1.4, "slope_cm-1_per_GPa": 3.6, "kinetic_energy_and_motion": "Se 100%"}, {"frequency_cm-1": 158, "symmetry": "E", "allowed_in": "Raman and infrared", "gruneisen_parameter": 1.9, "slope_cm-1_per_GPa": 5.4, "kinetic_energy_and_motion": "Se 68%, Ag 25%"}, {"frequency_cm-1": 166, "symmetry": "B", "allowed_in": "Raman and infrared", "gruneisen_parameter": 0.9, "slope_cm-1_per_GPa": 2.7, "kinetic_energy_and_motion": "Se 84%"}, {"frequency_cm-1": 167, "symmetry": "A", "allowed_in": "Raman", "gruneisen_parameter": 1.5, "slope_cm-1_per_GPa": 4.4, "kinetic_energy_and_motion": "Se 100%"}, {"frequency_cm-1": 211, "symmetry": "E", "allowed_in": "Raman and infrared", "gruneisen_parameter": 1.81, "slope_cm-1_per_GPa": 6.6, "kinetic_energy_and_motion": "Se 60%, Zn 39%"}, {"frequency_cm-1": 212, "symmetry": "B", "allowed_in": "Raman and infrared", "gruneisen_parameter": 1.77, "slope_cm-1_per_GPa": 6.5, "kinetic_energy_and_motion": "Se 67%, Zn 31%"}, {"frequency_cm-1": 221, "symmetry": "A", "allowed_in": "Raman", "gruneisen_parameter": 1.1, "slope_cm-1_per_GPa": 4.2, "kinetic_energy_and_motion": "Se 100%"}, {"frequency_cm-1": 388, "symmetry": "B", "allowed_in": "Raman and infrared", "gruneisen_parameter": 0.9, "slope_cm-1_per_GPa": 6.0, "kinetic_energy_and_motion": "Si 84%, Se 16%; stretches Si–Se"}, {"frequency_cm-1": 394, "symmetry": "E", "allowed_in": "Raman and infrared", "gruneisen_parameter": 1.06, "slope_cm-1_per_GPa": 7.2, "kinetic_energy_and_motion": "Si 83%, Se 16%; stretches Si–Se"}], "bulk_modulus_GPa": 58, "percent_change_of_axes_for_1_percent_of_volume": {"a": 0.27, "c": 0.47}}, "structure": {"cell": {"a": 5.981, "c": 10.79}, "sites": [["Ag", "2a", 0, 0, 0], ["Ag", "2c", 0, 0.5, 0.25], ["Zn", "2b", 0, 0, 0.5], ["Si", "2d", 0, 0.5, 0.75], ["Se", "8g", 0.2096, 0.2645, 0.6295]], "relaxed_in": "r²SCAN", "starting_structure": "a calculated one, made by putting other elements into a structure from the Materials Project or the Crystallography Open Database and relaxing it with the learned potential PET-OMat"}, "ground_state": {"method": "r²SCAN", "program": "dft", "energy_above_hull_meV_per_atom": 6, "magnetic_order": "none"}, "notes_on_the_results": {"notes": ["A separate calculation of its harmonic spectrum, by frozen waves, found no imaginary mode at its own wavevectors."]}, "run_times": {"this_property": ["r²SCAN relaxation in a fixed cell, 7 runs (8 atoms, 200 k-points): from 7 s (2 steps) to 13 s (3 steps) on 16 vCPUs (AMD EPYC), summing to 67 s.", "r²SCAN DFPT Γ-point phonons with their ground state, 4 runs (8 atoms): from 25 s (128 k-points) to 62 s (432 k-points) on 16 vCPUs (AMD EPYC), summing to 3.4 min.", "Together these used 72 vCPU-minutes."]}}